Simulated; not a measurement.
{"formula": "CaMg5In6", "space_group": "Immm", "property": "plasma frequency and Fermi velocity", "method": {"name": "r²SCAN", "program": "The DFT code and BoltzTraP2 26.3.1", "known_error": "In our tests on 28 metals, its plasma frequencies missed the measured ones by 13% in the median and were mostly too high, most of all in the magnets Fe and FeSn, at 1.7 and 2.6 times the measured."}, "notes": ["BoltzTraP2 interpolated the bands from 4418 irreducible k-points. The sums over the Fermi surface are at 300 K, without spin–orbit coupling. The plasma frequency is Drude's, unscreened. All electrons are taken to have one mean free path λ, which isn't calculated. Correlations that make electrons heavier are left out."], "structure": {"cell": {"a": 4.6, "b": 8.738, "c": 14.071}, "sites": [["Ca", "2a", 0, 0, 0], ["Mg", "2d", 0.5, 0, 0.5], ["Mg", "4i", 0, 0, 0.3302], ["Mg", "4j", 0.5, 0, 0.1729], ["In", "4h", 0, 0.2409, 0.5], ["In", "8l", 0, 0.2528, 0.1699]], "relaxed_in": "r²SCAN", "starting_structure": "a calculated one from the Alexandria database"}, "values": {"plasma_frequency_eV": 6.92, "rms_fermi_velocity_1e5_m_per_s": 10.6, "resistivity_times_mean_free_path_1e-16_ohm_m2": 11.5, "lowest_plasma_frequency_eV": 6.62, "highest_plasma_frequency_eV": 7.16, "resistivity_times_mean_free_path_along_best_axis_1e-16_ohm_m2": 10.9, "resistivity_times_mean_free_path_along_worst_axis_1e-16_ohm_m2": 12.0}, "ground_state": {"method": "r²SCAN", "program": "dft", "energy_above_hull_meV_per_atom": 42, "magnetic_order": "none"}, "notes_on_the_results": {"notes": ["The plasma frequency is 7.16 eV along c, 6.98 along a and 6.62 along b, with a root mean square of 6.92. On their own k-mesh, these sums have 0.38 states per eV and atom at the Fermi level.", "The resistivity times λ is 10.9 × 10⁻¹⁶ Ω m² along c, 11.6 along a and 12.0 along b, with a harmonic mean of 11.5.", "The remaining notes are on the crystal's structure and ground state.", "The crystal's relaxation began in space group C2/m with 12 atoms in the primitive cell, and ended within 0.03 Å of the higher symmetry of space group Immm."]}, "run_times": {"this_property": ["r²SCAN single point with band energies, 10 runs (12 atoms, 144 k-points): from 14 s (bands at 91 k-points) to 94 s (bands at 2,209 k-points) on 16 vCPUs (AMD EPYC), summing to 7.2 min.", "BoltzTraP2, band interpolation and Boltzmann transport, 4 runs (12 atoms, 8 bands): from 12 s (91 irreducible k-points) to 29 s (1,688 irreducible k-points) on 4 vCPUs (AMD EPYC), summing to 68 s.", "BoltzTraP2, band interpolation and Boltzmann transport (12 atoms, 8 bands, 4,418 irreducible k-points): 65 s on 32 vCPUs (AMD EPYC).", "Together these used 2.6 vCPU-hours."]}}